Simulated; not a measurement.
{"material": "amorphous SiZrO₄ on monolayer MoTe₂", "family": "amorphous insulators on monolayer channels", "design": {"channel": "MoTe2", "host": "Zr", "guest": "Si", "share": 0.5, "nitrogen": 0}, "what": "one periodic stack of amorphous SiZrO₄ and monolayer MoTe₂, with two interfaces", "formula": "Mo12Zr24H8O100Si24Te24", "method": "A stack is periodic, with one perfect trigonal prismatic sheet of 12 formula units between the two faces of a film of the insulator. The film was melted and quenched alone by the learned potential PET-MAD, with every mass set to 25 u, and four hydrogens on each face, which extra anions balance (two H₂O in an oxide). Restraints kept it within 21 Å, the anions apart, and each hydrogen on an anion near its face. That potential, with D3's dispersion, laid the sheet on the film and set the stack's height. Then r²SCAN+rVV10 relaxed its atoms for up to about eight steps at Γ, and r²SCAN at one other k-point lined up the sheet and the film's middle by the potentials at their atoms. The insulator's edges are medians over 6 cells of the glass alone, which PET-MAD quenched and r²SCAN relaxed. They are from PBE0 with 1/ε∞ of exact exchange, in one snapshot of PET-MAD's zero-point and 300 K vibrations. The sheet is cut from the 2H crystal, as r²SCAN+rVV10 relaxes that. Its edges are the free sheet's in HSE06, each moved as spin–orbit coupling moves r²SCAN's. The code is our DFT code, but for the crystal, the spin–orbit shifts and the glass's ε∞, which are VASP's.", "check_against_measurements": {"summary": "This method failed its check, against 20 barriers for holes by photoemission on MoS₂ and WS₂ of one or more layers. A change of insulator was 1.31 eV off (root mean square), where 0.5 was allowed and predicting no change gives 1.28. The values were 1.0 eV off, and the worst, one each of TiO₂ and ZnO, 2.5 eV. Three changes of channel on silica were 0.95 eV off, against 0.57. Six conduction edges by internal photoemission were from 0.4 eV too low to 1.4 eV too high. These figures are from before hydrogen was tethered to the anions in the melt. The channel's gap, which the barrier for electrons subtracts, is unchecked, as are the density, the permittivity and the bonds.", "properties": {}}, "caveats": ["The barriers rest on the dipoles of the film's faces, which the potential and the assumed amount of hydrogen set, and the standard errors leave that out. The potential feels no long-range field, and nothing keeps a film unpolarised. So a stack's barriers are for the film's middle, between faces whose own can differ by 2 eV. An insulator that is grown on a sheet may meet it quite differently, and its screening of the sheet's gap isn't included.", "A stack has a gap if r²SCAN gives it over 0.3 eV at its one k-point. The others are averaged in, and the mean is unsound if they are the majority.", "By our own rule, a cell is partly crystallised if its cations' strongest Bragg peak is over half a perfect crystal's. Glassy ones have 0.15 to 0.4 of it, and some lie between.", "The hybrid's gaps of these glasses can miss those of real films by about 2 eV either way. Silica's is 9.9 eV against a measured 8.9 (Afanas'ev and Stesmans, 2000).", "The quick quench leaves defects in some films, such as molecules of water, or silicon with under four anions."], "against_photoemission": "This very pair wasn't compared. In the check's SiO₂ on multilayer MoTe₂, the insulator's conduction edge over the channel's valence edge is 0.28 eV below one group's measured value. This design may miss by another amount.", "this_stack": {"electron_barrier_ev": 1.739, "hole_barrier_ev": 4.195, "r2scan_gap_at_one_k_point_ev": 1.528}, "mean_of_all_stacks": {"electron_barrier_ev": 1.732, "hole_barrier_ev": 4.203, "percent_with_a_gap": 100.0}, "partly_crystallised": false, "strongest_bragg_peak_of_the_cations": 0.162, "closest_pair_across_without_hydrogen": {"atoms": "Te–O", "angstrom": 3.13}, "hydrogens_on_no_anion": 0, "oxygens_with_two_or_more_hydrogens": 1, "silicons_with_under_four_anions": 0, "quench_ps": 13.8, "structure_from_learned_potential": {"lattice_angstrom": [[12.271, 0.0, 0.0], [-6.135, 10.627, 0.0], [0.0, 0.0, 27.28]], "sites_fractional": [["Mo", 0.1704, 0.6822, 0.0602], ["Te", 0.8361, 0.349, 0.9953], ["Te", 0.8367, 0.3493, 0.127], ["Mo", 0.3359, 0.0158, 0.0613], ["Te", 0.0024, 0.6813, 0.9948], ["Te", 0.0047, 0.682, 0.1256], ["Mo", 0.1695, 0.1823, 0.0609], ["Te", 0.8355, 0.8485, 0.9939], ["Te", 0.8346, 0.8521, 0.1246], ["Mo", 0.3362, 0.5161, 0.0615], ["Te", 0.0043, 0.1837, 0.9944], ["Te", 0.002, 0.1819, 0.1261], ["Mo", 0.503, 0.8501, 0.0614], ["Te", 0.1703, 0.5153, 0.9948], ["Te", 0.1692, 0.516, 0.1268], ["Mo", 0.504, 0.3502, 0.0618], ["Te", 0.1693, 0.015, 0.995], ["Te", 0.1677, 0.0147, 0.1266], ["Mo", 0.6692, 0.6824, 0.0605], ["Te", 0.3372, 0.3495, 0.9957], ["Te", 0.3357, 0.3488, 0.1271], ["Mo", 0.8359, 0.0174, 0.0592], ["Te", 0.502, 0.6838, 0.9959], ["Te", 0.5033, 0.6827, 0.127], ["Mo", 0.6693, 0.1825, 0.0611], ["Te", 0.3369, 0.8501, 0.9951], ["Te", 0.3353, 0.8483, 0.1269], ["Mo", 0.8364, 0.5158, 0.0611], ["Te", 0.5025, 0.1828, 0.9958], ["Te", 0.5029, 0.1825, 0.1273], ["Mo", 0.0017, 0.8483, 0.0602], ["Te", 0.6703, 0.5152, 0.9954], ["Te", 0.6708, 0.5178, 0.1272], ["Mo", 0.0035, 0.3496, 0.0608], ["Te", 0.6676, 0.0158, 0.9945], ["Te", 0.6709, 0.0165, 0.1265], ["O", 0.97, 0.7014, 0.2945], ["O", 0.695, 0.6467, 0.5817], ["O", 0.1776, 0.6066, 0.3971], ["Si", 0.3878, 0.8809, 0.4767], ["Si", 0.7255, 0.6073, 0.4125], ["O", 0.4445, 0.3537, 0.4544], ["O", 0.3938, 0.5456, 0.4421], ["O", 0.3832, 0.9295, 0.5322], ["Zr", 0.1055, 0.3579, 0.5141], ["O", 0.346, 0.2208, 0.7422], ["O", 0.5963, 0.644, 0.8064], ["Zr", 0.0921, 0.1104, 0.4486], ["Zr", 0.9308, 0.936, 0.7435], ["Zr", 0.3806, 0.6492, 0.7042], ["O", 0.0706, 0.5318, 0.7856], ["O", 0.8098, 0.4687, 0.7829], ["O", 0.8083, 0.7645, 0.3016], ["Zr", 0.8594, 0.7764, 0.6145], ["O", 0.3173, 0.1109, 0.5587], ["Si", 0.8211, 0.8407, 0.4535], ["Zr", 0.2552, 0.7883, 0.3761], ["O", 0.7277, 0.5408, 0.2585], ["O", 0.0948, 0.7607, 0.5246], ["Si", 0.5568, 0.009, 0.3962], ["Si", 0.2125, 0.105, 0.3344], ["O", 0.5398, 0.4211, 0.6413], ["Si", 0.6615, 0.4051, 0.7926], ["O", 0.8635, 0.058, 0.7374], ["O", 0.3152, 0.7569, 0.5917], ["O", 0.8832, 0.7858, 0.4917], ["Zr", 0.0231, 0.2112, 0.7119], ["O", 0.0631, 0.3075, 0.7737], ["Si", 0.7982, 0.0707, 0.4491], ["Zr", 0.9779, 0.6207, 0.7798], ["O", 0.5654, 0.8889, 0.5791], ["O", 0.7153, 0.9345, 0.8237], ["O", 0.4931, 0.5602, 0.7177], ["Zr", 0.1812, 0.9416, 0.5496], ["Si", 0.1066, 0.8476, 0.6852], ["O", 0.984, 0.4433, 0.2622], ["O", 0.4442, 0.9934, 0.6234], ["Zr", 0.9663, 0.3832, 0.6315], ["Zr", 0.0329, 0.7853, 0.4545], ["O", 0.1224, 0.371, 0.5954], ["O", 0.7369, 0.8242, 0.7263], ["O", 0.4978, 0.6494, 0.5247], ["O", 0.4473, 0.6441, 0.6369], ["Zr", 0.4336, 0.2767, 0.5861], ["O", 0.6878, 0.512, 0.4577], ["O", 0.9475, 0.1383, 0.4352], ["O", 0.8927, 0.0635, 0.5696], ["O", 0.8866, 0.7427, 0.2108], ["O", 0.9613, 0.4489, 0.3734], ["O", 0.5915, 0.2558, 0.8017], ["O", 0.4955, 0.7978, 0.7404], ["Si", 0.1183, 0.4512, 0.7553], ["Zr", 0.756, 0.031, 0.6161], ["O", 0.3974, 0.7547, 0.4752], ["Zr", 0.089, 0.5019, 0.3202], ["O", 0.0977, 0.1695, 0.5246], ["O", 0.6063, 0.2784, 0.591], ["O", 0.2474, 0.5285, 0.5149], ["O", 0.7744, 0.1581, 0.4869], ["O", 0.7464, 0.8569, 0.6219], ["O", 0.3539, 0.3887, 0.373], ["Zr", 0.5793, 0.4553, 0.3029], ["O", 0.7003, 0.035, 0.4022], ["O", 0.0582, 0.4169, 0.698], ["O", 0.2601, 0.8481, 0.4475], ["O", 0.4166, 0.1833, 0.6606], ["O", 0.7038, 0.7258, 0.4249], ["O", 0.9812, 0.8627, 0.6778], ["O", 0.4235, 0.4561, 0.2841], ["Si", 0.0307, 0.0853, 0.5733], ["O", 0.9467, 0.3772, 0.5485], ["O", 0.606, 0.2743, 0.4848], ["O", 0.8436, 0.7093, 0.7735], ["O", 0.2388, 0.229, 0.3033], ["O", 0.776, 0.7072, 0.8686], ["Zr", 0.7149, 0.4879, 0.6022], ["O", 0.4434, 0.8796, 0.3711], ["O", 0.2105, 0.3123, 0.4553], ["O", 0.9381, 0.917, 0.8191], ["O", 0.2513, 0.3494, 0.6764], ["O", 0.4928, 0.0548, 0.2741], ["O", 0.0272, 0.9484, 0.5784], ["Si", 0.2986, 0.3773, 0.3179], ["O", 0.3208, 0.3505, 0.5837], ["Zr", 0.4306, 0.3773, 0.7009], ["O", 0.1333, 0.9748, 0.4835], ["O", 0.8763, 0.6762, 0.4011], ["O", 0.2192, 0.9794, 0.7042], ["O", 0.0372, 0.402, 0.4571], ["O", 0.3278, 0.073, 0.3308], ["Si", 0.4361, 0.8955, 0.5832], ["Zr", 0.5741, 0.7159, 0.5881], ["Si", 0.8928, 0.771, 0.8294], ["O", 0.0646, 0.7359, 0.724], ["Zr", 0.6623, 0.9494, 0.7414], ["Zr", 0.9601, 0.8274, 0.346], ["O", 0.5555, 0.1217, 0.3652], ["O", 0.5356, 0.5667, 0.8982], ["O", 0.2438, 0.6843, 0.6812], ["Si", 0.5851, 0.1587, 0.7599], ["Zr", 0.7344, 0.2674, 0.5295], ["O", 0.0805, 0.0914, 0.7257], ["O", 0.637, 0.0724, 0.7814], ["Si", 0.6365, 0.5925, 0.8552], ["O", 0.5084, 0.9995, 0.4525], ["O", 0.6577, 0.2391, 0.7114], ["O", 0.4412, 0.0674, 0.7394], ["O", 0.5533, 0.4168, 0.54], ["O", 0.9955, 0.7281, 0.8391], ["O", 0.0856, 0.9863, 0.3141], ["O", 0.0003, 0.5912, 0.4611], ["Zr", 0.5905, 0.157, 0.6467], ["O", 0.6, 0.4422, 0.7471], ["O", 0.1533, 0.8158, 0.6323], ["Si", 0.2065, 0.3171, 0.6196], ["O", 0.269, 0.526, 0.7546], ["O", 0.5356, 0.28, 0.3052], ["O", 0.1743, 0.6956, 0.3076], ["Si", 0.3487, 0.1085, 0.7127], ["O", 0.1085, 0.1628, 0.6221], ["Si", 0.5749, 0.3882, 0.4833], ["O", 0.6515, 0.0229, 0.6764], ["Si", 0.3512, 0.3994, 0.4318], ["O", 0.9056, 0.6504, 0.5895], ["Si", 0.3834, 0.6198, 0.4894], ["Zr", 0.9769, 0.571, 0.5427], ["Si", 0.1992, 0.7059, 0.6296], ["Si", 0.0382, 0.5095, 0.4241], ["O", 0.6439, 0.532, 0.3655], ["O", 0.9468, 0.9174, 0.4154], ["O", 0.8261, 0.416, 0.6337], ["O", 0.1086, 0.8205, 0.3821], ["O", 0.0837, 0.5799, 0.6054], ["O", 0.7912, 0.4583, 0.5362], ["O", 0.1994, 0.4272, 0.3149], ["O", 0.903, 0.1984, 0.6525], ["Si", 0.845, 0.6814, 0.2658], ["O", 0.7669, 0.6314, 0.6672], ["Zr", 0.6829, 0.64, 0.7272], ["O", 0.6384, 0.4657, 0.8426], ["O", 0.703, 0.1486, 0.5885], ["O", 0.7754, 0.936, 0.4731], ["O", 0.1944, 0.1264, 0.3916], ["Si", 0.4784, 0.134, 0.3193], ["H", 0.1015, 0.7067, 0.2963], ["H", 0.9057, 0.4345, 0.2515], ["H", 0.9628, 0.823, 0.212], ["H", 0.4443, 0.0464, 0.2453], ["H", 0.5091, 0.6191, 0.8015], ["H", 0.7945, 0.9372, 0.8309], ["H", 0.7223, 0.0118, 0.8359], ["H", 0.4836, 0.4805, 0.9082]]}, "structure_after_r2scan": {"lattice_angstrom": [[12.271, 0.0, 0.0], [-6.135, 10.627, 0.0], [0.0, 0.0, 27.28]], "sites_fractional": [["Mo", 0.2049, 0.7358, 0.0581], ["Te", 0.8723, 0.4042, 0.9934], ["Te", 0.872, 0.404, 0.1243], ["Mo", 0.3715, 0.0721, 0.0587], ["Te", 0.0387, 0.7367, 0.9921], ["Te", 0.0411, 0.7373, 0.1243], ["Mo", 0.2013, 0.2337, 0.0589], ["Te", 0.8716, 0.9041, 0.9928], ["Te", 0.8716, 0.9068, 0.1225], ["Mo", 0.3723, 0.5731, 0.0589], ["Te", 0.0389, 0.2383, 0.992], ["Te", 0.0376, 0.237, 0.1251], ["Mo", 0.5404, 0.9047, 0.059], ["Te", 0.2058, 0.5704, 0.9922], ["Te", 0.2057, 0.5711, 0.125], ["Mo", 0.5395, 0.4024, 0.0586], ["Te", 0.2046, 0.0699, 0.9924], ["Te", 0.2041, 0.0693, 0.1251], ["Mo", 0.7031, 0.7359, 0.0585], ["Te", 0.3698, 0.402, 0.9948], ["Te", 0.3711, 0.4032, 0.1241], ["Mo", 0.8722, 0.0743, 0.0578], ["Te", 0.5386, 0.7392, 0.9928], ["Te", 0.5391, 0.7377, 0.1253], ["Mo", 0.7033, 0.2362, 0.0587], ["Te", 0.3728, 0.9047, 0.9932], ["Te", 0.3718, 0.904, 0.1241], ["Mo", 0.8728, 0.5722, 0.059], ["Te", 0.5381, 0.2368, 0.9922], ["Te", 0.5381, 0.2369, 0.1251], ["Mo", 0.04, 0.9033, 0.0583], ["Te", 0.7062, 0.5699, 0.9932], ["Te", 0.7039, 0.5697, 0.1243], ["Mo", 0.0406, 0.404, 0.0588], ["Te", 0.7043, 0.0712, 0.9922], ["Te", 0.7061, 0.0717, 0.1248], ["O", 0.9621, 0.6952, 0.2933], ["O", 0.6883, 0.6346, 0.5815], ["O", 0.1688, 0.5938, 0.3985], ["Si", 0.3772, 0.867, 0.4774], ["Si", 0.7181, 0.5949, 0.4123], ["O", 0.4357, 0.3418, 0.4549], ["O", 0.3842, 0.5331, 0.4431], ["O", 0.3719, 0.9156, 0.5332], ["Zr", 0.095, 0.3434, 0.5139], ["O", 0.3358, 0.2055, 0.7436], ["O", 0.5938, 0.6337, 0.8055], ["Zr", 0.0845, 0.0965, 0.4491], ["Zr", 0.9241, 0.9212, 0.7438], ["Zr", 0.3736, 0.6335, 0.705], ["O", 0.0584, 0.5123, 0.7855], ["O", 0.8002, 0.4568, 0.7872], ["O", 0.8004, 0.7564, 0.3032], ["Zr", 0.8524, 0.7633, 0.615], ["O", 0.3065, 0.0951, 0.5641], ["Si", 0.8137, 0.8277, 0.4545], ["Zr", 0.2449, 0.7736, 0.3754], ["O", 0.7206, 0.535, 0.2575], ["O", 0.0868, 0.7467, 0.525], ["Si", 0.5471, 0.9965, 0.3977], ["Si", 0.2069, 0.095, 0.3349], ["O", 0.5298, 0.4074, 0.641], ["Si", 0.6509, 0.3922, 0.7952], ["O", 0.8562, 0.0435, 0.7371], ["O", 0.3073, 0.7418, 0.592], ["O", 0.8775, 0.7736, 0.4924], ["Zr", 0.0144, 0.1947, 0.7109], ["O", 0.0573, 0.2912, 0.7725], ["Si", 0.7892, 0.0568, 0.4506], ["Zr", 0.9698, 0.6059, 0.781], ["O", 0.5565, 0.8752, 0.5789], ["O", 0.7084, 0.9184, 0.8242], ["O", 0.4859, 0.5452, 0.7182], ["Zr", 0.1731, 0.9274, 0.5497], ["Si", 0.0993, 0.8321, 0.6858], ["O", 0.9695, 0.4265, 0.2625], ["O", 0.4367, 0.9786, 0.6246], ["Zr", 0.9561, 0.3676, 0.6312], ["Zr", 0.026, 0.772, 0.4544], ["O", 0.1138, 0.3578, 0.5956], ["O", 0.7307, 0.8105, 0.7262], ["O", 0.4837, 0.6307, 0.5267], ["O", 0.4409, 0.6314, 0.6375], ["Zr", 0.4266, 0.2661, 0.586], ["O", 0.6805, 0.498, 0.4571], ["O", 0.9389, 0.1254, 0.437], ["O", 0.8857, 0.0526, 0.5703], ["O", 0.8718, 0.7432, 0.2107], ["O", 0.9508, 0.437, 0.3738], ["O", 0.5832, 0.2422, 0.8029], ["O", 0.49, 0.7819, 0.7413], ["Si", 0.1093, 0.4352, 0.7547], ["Zr", 0.7465, 0.0169, 0.6161], ["O", 0.391, 0.7433, 0.4773], ["Zr", 0.0746, 0.4845, 0.3192], ["O", 0.0902, 0.1542, 0.5252], ["O", 0.5973, 0.2647, 0.5915], ["O", 0.234, 0.5159, 0.5148], ["O", 0.7648, 0.1432, 0.4887], ["O", 0.7401, 0.8447, 0.6219], ["O", 0.3442, 0.3763, 0.374], ["Zr", 0.5734, 0.4476, 0.3018], ["O", 0.69, 0.0199, 0.4041], ["O", 0.0501, 0.4016, 0.6974], ["O", 0.2495, 0.8319, 0.4479], ["O", 0.4112, 0.1718, 0.6628], ["O", 0.6964, 0.7128, 0.4261], ["O", 0.9741, 0.8472, 0.6781], ["O", 0.4158, 0.4476, 0.2853], ["Si", 0.0231, 0.0722, 0.5742], ["O", 0.9363, 0.363, 0.5492], ["O", 0.5959, 0.2605, 0.4855], ["O", 0.8386, 0.697, 0.7732], ["O", 0.2318, 0.2187, 0.304], ["O", 0.7706, 0.6943, 0.8679], ["Zr", 0.7066, 0.4756, 0.6027], ["O", 0.4335, 0.8672, 0.3727], ["O", 0.2018, 0.2998, 0.4567], ["O", 0.933, 0.9042, 0.8184], ["O", 0.25, 0.3399, 0.6753], ["O", 0.4938, 0.0499, 0.276], ["O", 0.0191, 0.9354, 0.5792], ["Si", 0.291, 0.3667, 0.3187], ["O", 0.3115, 0.337, 0.5816], ["Zr", 0.4239, 0.3616, 0.7022], ["O", 0.1274, 0.9625, 0.484], ["O", 0.8693, 0.6651, 0.4014], ["O", 0.2121, 0.964, 0.7048], ["O", 0.0261, 0.3873, 0.4571], ["O", 0.3226, 0.0644, 0.3311], ["Si", 0.4268, 0.8813, 0.5837], ["Zr", 0.5662, 0.7021, 0.5883], ["Si", 0.8874, 0.7582, 0.8296], ["O", 0.0574, 0.7199, 0.7243], ["Zr", 0.6554, 0.9357, 0.7423], ["Zr", 0.9524, 0.8168, 0.3458], ["O", 0.5467, 0.1103, 0.3674], ["O", 0.5308, 0.5719, 0.8977], ["O", 0.2367, 0.6688, 0.6815], ["Si", 0.5775, 0.1452, 0.7612], ["Zr", 0.7241, 0.254, 0.5301], ["O", 0.0728, 0.0759, 0.7246], ["O", 0.6286, 0.0575, 0.7821], ["Si", 0.6283, 0.5828, 0.8564], ["O", 0.4978, 0.9875, 0.454], ["O", 0.6507, 0.2241, 0.7124], ["O", 0.4331, 0.0538, 0.741], ["O", 0.5462, 0.4051, 0.54], ["O", 0.9913, 0.7166, 0.8389], ["O", 0.0791, 0.9763, 0.3151], ["O", 0.9909, 0.5778, 0.4614], ["Zr", 0.582, 0.1432, 0.6478], ["O", 0.5937, 0.4278, 0.7475], ["O", 0.1461, 0.8008, 0.6329], ["Si", 0.2007, 0.3062, 0.6191], ["O", 0.26, 0.5109, 0.7548], ["O", 0.5307, 0.2728, 0.3077], ["O", 0.1603, 0.6792, 0.308], ["Si", 0.3403, 0.0942, 0.714], ["O", 0.1007, 0.1516, 0.6229], ["Si", 0.5667, 0.3759, 0.4831], ["O", 0.6444, 0.0089, 0.677], ["Si", 0.3419, 0.3871, 0.4325], ["O", 0.8985, 0.6383, 0.5897], ["Si", 0.372, 0.606, 0.4904], ["Zr", 0.9683, 0.5579, 0.5431], ["Si", 0.1912, 0.6904, 0.63], ["Si", 0.0289, 0.4964, 0.4242], ["O", 0.6359, 0.5219, 0.3652], ["O", 0.9395, 0.906, 0.4167], ["O", 0.8173, 0.4027, 0.634], ["O", 0.1011, 0.8087, 0.3826], ["O", 0.0745, 0.5656, 0.6059], ["O", 0.7825, 0.4454, 0.5366], ["O", 0.1902, 0.415, 0.3162], ["O", 0.8935, 0.1837, 0.6523], ["Si", 0.8365, 0.6767, 0.2646], ["O", 0.7573, 0.6166, 0.6672], ["Zr", 0.675, 0.6262, 0.7278], ["O", 0.6211, 0.4509, 0.844], ["O", 0.6937, 0.1354, 0.5893], ["O", 0.7669, 0.922, 0.4745], ["O", 0.1878, 0.1149, 0.3925], ["Si", 0.4739, 0.1261, 0.3206], ["H", 0.0892, 0.6924, 0.2954], ["H", 0.9011, 0.4079, 0.2406], ["H", 0.9346, 0.8312, 0.2126], ["H", 0.4547, 0.0448, 0.2449], ["H", 0.5098, 0.6208, 0.8024], ["H", 0.7871, 0.9218, 0.8328], ["H", 0.707, 0.9875, 0.8404], ["H", 0.4684, 0.4917, 0.9112]]}, "definitions": "The barrier for holes is the channel's valence edge less the insulator's, and that for electrons is the insulator's conduction edge less the channel's. By our own rule, the glass's valence edge passes over one filled level for every 20 anions, which in oxides usually puts it 0.2 to 0.7 eV under the highest, and with nitrogen can put it further. Its conduction edge passes over up to as many empty levels that are spread over fewer than ten atoms.", "run_times": ["r²SCAN and HSE06 on the channel in our DFT code, 2 runs (3 to 12 atoms): 17 to 235 s each on 16 vCPUs (AMD EPYC, Intel Xeon).", "melt, quench and vibrations of the glass with PET-MAD, 6 runs (108 atoms): 3,154 to 3,234 s each on 4 vCPUs (AMD EPYC).", "r²SCAN relaxation of the glass in our DFT code, 6 runs (108 atoms): 109 to 678 s each on 16 vCPUs (AMD EPYC, Intel Xeon).", "levels of the glass in our DFT code, once with HSE06 and twice with dielectric-dependent PBE0, 6 runs (108 atoms): 219 to 726 s each on 16 vCPUs (AMD EPYC, Intel Xeon).", "melt and quench of the film with PET-MAD, 16 runs (156 atoms): 1,976 to 2,989 s each on 4 vCPUs (AMD EPYC).", "relaxation of the sheet on the film with PET-MAD and D3, 16 runs (192 atoms): 530 to 849 s each on 4 vCPUs (AMD EPYC).", "r²SCAN+rVV10 relaxation of the stack in our DFT code, 16 runs (192 atoms): 101 to 195 s each on 16 vCPUs (AMD EPYC, Intel Xeon)."]}